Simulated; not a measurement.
{"formula": "KY(CN2)2", "space_group": "Pbcn", "property": "relaxed structure and formation energy", "method": {"name": "r²SCAN", "program": "dft", "known_error": "On compounds other than oxides and halides in our tests, it missed measured formation enthalpies by 0.06 eV per atom and volumes by 1.6% on average. Its competing phases and elements may have used any of our builds. Put on one zero, their energies agreed within 0.13 meV per atom in nine of ten, but about one magnetic run in fifty ended in another state."}, "notes": ["A learned potential took the relaxation's first steps, and DFT finished it. No distortion of lower symmetry was looked for, except any that an order of spins or orbitals brings, so the crystal may be unstable against one.", "The hull is built from a list of measured and predicted phases of these elements, in the same method. Most of those were relaxed by a learned potential and then loosely by DFT, which in a few left the potential's cell as it was.", "In our tests the cohesive energies of 22 transition metals missed by 0.4 eV per atom on average, and a compound carries its elements' errors in proportion.", "A label such as N1 counts that element's sites, in the structure's order.", "The formation energy is relative to bcc K, hcp Y (ferromagnetic in r²SCAN, unlike the real metal; the moments lower that metal by about 40 meV per Y atom), graphite and N₂ molecules.", "Our list of phases has no other structure of this formula, so none was compared.", "The gap in r²SCAN is typically 20 to 30% too narrow, by our tests."], "structure": {"cell": {"a": 9.816, "b": 8.108, "c": 6.503}, "sites": [["K", "4c", 0, 0.1172, 0.25], ["Y", "4c", 0, 0.6151, 0.25], ["C", "8d", 0.2415, 0.366, 0.0968], ["N", "8d", 0.1229, 0.4099, 0.0623], ["N", "8d", 0.1421, 0.1762, 0.6305]], "relaxed_in": "r²SCAN", "before_relaxation": {"source": "a guess, made by putting other elements into another crystal's structure, and relaxing or resizing it with learned potentials", "space_group": "Pbcn", "cell": {"a": 9.807, "b": 8.104, "c": 6.568}, "sites": [["K", "4c", 0, 0.1161, 0.25], ["Y", "4c", 0, 0.6132, 0.25], ["C", "8d", 0.2407, 0.3641, 0.0961], ["N", "8d", 0.1219, 0.4076, 0.0627], ["N", "8d", 0.1423, 0.1761, 0.6286]]}}, "values": {"formation_energy_eV_per_atom": -0.888, "energy_above_hull_meV_per_atom": 0, "cohesive_energy_eV_per_atom": 5.81, "band_gap_eV": 4.31, "gap_is_direct": false, "least_direct_gap_eV": 4.35, "density_g_per_cm3": 2.67, "volume_Å3_per_atom": 16.17, "magnetic_order": "none", "dimensions_of_bonding": 3, "is_polar": false, "nearest_neighbours_Å": {"C–N": 1.21, "Y–N": 2.33, "K–N": 2.86}, "neighbours": {"K": "6 N (2 at 2.86, 2 at 2.88 and 2 at 2.93 Å) and 2 C at 3.27 Å [4 more C at 3.40 Å]", "Y": "6 N (2 at 2.33, 2 at 2.37 and 2 at 2.39 Å) [YN₆ octahedron, angles 76 to 97°]", "C": "2 N at 1.21 and 1.24 Å (180° apart) and 1 K at 3.27 Å", "N1": "1 C at 1.24 Å, 2 Y at 2.37 and 2.39 Å and 1 K at 2.93 Å", "N2": "1 C at 1.21 Å, 1 Y at 2.33 Å and 2 K at 2.86 and 2.88 Å"}, "shortest_distances_of_other_pairs_Å": {"Y–Y": 3.75, "K–K": 3.77, "K–Y": 3.91}, "lowest_mixture_of_other_formulas": [{"formula": "Y2(CN2)3", "space_group": "C2/m", "share_of_atoms": 0.688, "formation_energy_eV_per_atom": -0.935, "structure_is_by_analogy": true}, {"formula": "K2CN2", "space_group": "C2/m", "share_of_atoms": 0.312, "formation_energy_eV_per_atom": -0.598, "structure_is_from": "the Materials Project"}], "energy_above_that_mixture_meV_per_atom": -58}, "notes_on_the_results": {"notes": ["Through its 6 N, Y shares edges with 2 Y. That count leaves out K and C.", "The relaxed crystal is itself among the listed phases, one built by analogy with a form of LiYC₂N₄.", "No moments survive from a start with parallel spins.", "The band gap is indirect, from a point near k = (0, 0, 0.26) to Γ. At their nearest, the two edges' k-points lie 0.26 Å⁻¹ apart. The least direct gap lies at a point near k = (0, 0, 0.07). Here k is in the reciprocal axes of the conventional cell."]}, "run_times": {"relaxation_and_ground_state": ["The learned potential PET-MAD, first guess at the structure, which DFT may not use (32 atoms): 13 s on 4 vCPUs (AMD EPYC).", "r²SCAN single point, 2 runs (32 atoms): 12 s (24 k-points, spin-polarised) and 19 s (72 k-points) on 16 vCPUs (Intel Xeon).", "r²SCAN relaxation (32 atoms, 24 k-points, 6 steps): 12 s on 16 vCPUs (Intel Xeon).", "r²SCAN single point with band energies, 2 runs (32 atoms, 24 k-points): 12 s (bands at 18 k-points) and 23 s (bands at 58 k-points) on 16 vCPUs (Intel Xeon).", "r²SCAN single point with band energies (32 atoms, 24 k-points, bands at 7 k-points): 27 s on 4 vCPUs (Intel Xeon).", "Together these used 23 vCPU-minutes."]}}